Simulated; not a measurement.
{"formula": "GaAlP2S8", "space_group": "P222", "property": "piezoelectric response", "method": {"name": "r²SCAN+rVV10, from the Berry phases and stresses of strained cells, the Born charges and the vibrations at Γ, at 0 K, with the response to a field in r²SCAN", "program": "dft", "known_error": "In our tests of r²SCAN on three crystals like wurtzite, d₃₃ was 2 to 20% from the measured one, and a soft crystal's coefficients, or those whose electrons' and atoms' parts largely cancel, can be much further off."}, "notes": ["The coefficients are the independent ones of one domain, in Voigt's notation, with x along a and y in the plane of a and b. e is for a held strain, and d for a free crystal. Both change sign in the inverted crystal.", "The remaining notes are on the crystal's structure and ground state.", "The gap in r²SCAN+rVV10 is typically 20 to 30% too narrow, by our tests."], "caution": "The crystal's structure or ground state is in some doubt; see the notes after the results.", "structure": {"cell": {"a": 5.649, "b": 5.728, "c": 9.343}, "sites": [["Ga", "1a", 0, 0, 0], ["Al", "1f", 0.5, 0, 0.5], ["P", "1c", 0, 0.5, 0], ["P", "1d", 0, 0, 0.5], ["S", "4u", 0.2128, 0.2781, 0.1168], ["S", "4u", 0.2252, 0.2051, 0.6199]], "relaxed_in": "r²SCAN+rVV10", "starting_structure": "a calculated one, made by putting other elements into a structure from the Materials Project or the Crystallography Open Database and relaxing it with the learned potential PET-OMat"}, "values": {"largest_longitudinal_e_C_per_m2": null, "largest_longitudinal_d_pC_per_N": null, "largest_shear_d_pC_per_N": null, "size_of_hydrostatic_d_pC_per_N": null, "largest_longitudinal_g_mV_m_per_N": null, "largest_thickness_coupling_k2_percent": null, "largest_shear_thickness_coupling_k2_percent": null, "largest_clamped_film_e31f_C_per_m2": null, "largest_harvesting_figure_GPa": null, "e_C_per_m2": null, "d_pC_per_N": null}, "ground_state": {"method": "r²SCAN+rVV10", "program": "dft", "energy_above_hull_meV_per_atom": 38, "magnetic_order": "none"}, "notes_on_the_results": {"notes": ["No reliable coefficients were found. With the atoms free, the lowest eigenvalue of the elastic constants, which counts a shear's constant twice, is −0.2 GPa, which is within its error of zero, so the calculation can't tell whether the crystal is mechanically stable. The lowest eigenvalue belongs to the strain ε₆, with x along a and y in the plane of a and b. What the strained cells gave in r²SCAN+rVV10 follows. Those numbers are for a cell that is held in this shape, and don't count as results. Elastic constants, with the atoms free and no field: C₁₁ = 68.4, C₁₂ = −0.4, C₁₃ = 7.5, C₂₂ = 71.1, C₂₃ = 6.8, C₃₃ = 11.8, C₄₄ = 5.5, C₅₅ = 6.0 and C₆₆ = −0.1 GPa. Piezoelectric stress coefficients, with x along a and y in the plane of a and b: e₁₄ = −0.02, e₂₅ = −0.04 and e₃₆ = 0.01 C/m².", "The remaining notes are on the crystal's structure and ground state.", "The crystal's relaxation moved far from the starting structure."]}, "run_times": {"this_property": ["r²SCAN+rVV10 finite-difference Γ-point phonons with their ground state (12 atoms, 75 k-points): 77 s on 16 vCPUs (AMD EPYC).", "r²SCAN DFPT permittivity and Born charges with their ground state (12 atoms, 75 k-points, further k-points of its own for the field's response): 16 s on 16 vCPUs (AMD EPYC).", "r²SCAN+rVV10 single point with Berry-phase polarisation, 7 runs (12 atoms, 75 k-points): 12 to 19 s each on 4 vCPUs (AMD EPYC), summing to 1.9 min.", "Together these used 32 vCPU-minutes."]}}